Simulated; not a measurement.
{"formula": "Nb2V2CoNi", "space_group": "Amm2", "property": "orbital make-up of the electronic states", "method": {"name": "r²SCAN, with Löwdin's projections of the states", "program": "our DFT code", "known_error": "In our tests on 61 crystals, our DFT code and VASP agreed within 0.05 eV on a centre and 1 point on a share nine times in ten, but another choice of orbitals often changes a share by 10 to 60% of itself, and typically moves a centre by 0.1 eV, or by 0.3 for an early metal's d and 0.7 for a metal's p."}, "notes": ["Our DFT code projects the states on free atoms' orbitals, made orthogonal by Löwdin's method, and our own script averages over energy, so counts and shares are approximate.", "A shell's centre is the mean energy of the middle 80% of its filled states, over all its element's atoms, and its marks are the means around their 10% and 90% points. Its count includes its share of the bonds, so a formally empty shell has one too.", "Energies are from the Fermi level, and states are counted down to −12 eV, or −17 for Nb 4d and V 3d. A shell may have gaps between its marks, so its centre is a mean and needn't be a level. Weight in a distant band can pull a mark far out, and the centre too.", "Densities of states are of both spins, and are converged to about 5%, except beside narrow peaks and in dips. Those at the Fermi level are averaged over about 0.1 eV, so beside a steep edge they take in its tail.", "The rest of the states lies in shells that aren't named, such as most elements' outer s, or in no orbital, as between the atoms. Most metals' empty p shells aren't projected on, so their neighbours' counts and shares take in part of that weight.", "The remaining notes are on the crystal's structure and ground state.", "r²SCAN puts the magnetic metals Cr, Fe and Co too low in energy beside many of their compounds, so one that has been made can seem unstable, most of all where that element is among its competing phases.", "r²SCAN can give a metal moments that are too large, or that the real one lacks, and can choose the wrong order."], "values": {"filled_shells": {"Nb 4d": {"electrons_per_atom": 4.3, "centre_eV": -2.1, "lower_mark_eV": -4.2, "upper_mark_eV": -0.4}, "V 3d": {"electrons_per_atom": 4.0, "centre_eV": -1.81, "lower_mark_eV": -3.8, "upper_mark_eV": -0.4}, "Co 3d": {"electrons_per_atom": 7.8, "centre_eV": -2.36, "lower_mark_eV": -3.8, "upper_mark_eV": -0.8}, "Ni 3d": {"electrons_per_atom": 8.8, "centre_eV": -2.47, "lower_mark_eV": -3.9, "upper_mark_eV": -0.9}}, "states_at_the_fermi_level_per_eV_per_atom": 0.93, "mean_states_per_eV_per_atom_in_ranges_from_the_fermi_level": {"−1.5 to 0 eV": 1.27, "−0.3 to 0 eV": 1.0, "0 to 0.3 eV": 0.97, "0 to 1.5 eV": 0.97}, "shares_at_the_fermi_level_percent": {"V 3d": 33, "Nb 4d": 31, "Co 3d": 16, "Ni 3d": 13, "the rest": 7}, "states_at_the_fermi_level_per_eV_per_atom_of_its_element": {"Nb 4d": 0.85, "V 3d": 0.93, "Co 3d": 0.89, "Ni 3d": 0.7}}, "structure": {"cell": {"a": 8.001, "b": 4.906, "c": 8.471}, "sites": [["Nb", "4c", 0.1943, 0, 0], ["Nb", "4c", 0.3141, 0, 0.3337], ["V", "2a", 0, 0, 0.4909], ["V", "2b", 0.5, 0, 0.8107], ["V", "4d", 0, 0.2479, 0.2463], ["Co", "4c", 0.2547, 0, 0.6615], ["Ni", "4e", 0.5, 0.2449, 0.0624]], "relaxed_in": "r²SCAN", "starting_structure": "a calculated one, made by putting other elements into a structure from the Materials Project or the Crystallography Open Database and relaxing it with the learned potential PET-OMat"}, "ground_state": {"method": "r²SCAN", "program": "our DFT code", "energy_above_hull_meV_per_atom": 24, "magnetic_order": "antiferromagnetic"}, "notes_on_the_results": {"notes": ["Within 1.5 eV of the Fermi level the density of states, per eV and atom and averaged over about 0.1 eV, is highest (1.58) at the lower end of that range. Within 1.5 eV of the Fermi level it is lowest (0.74) at +1.15 eV."]}, "run_times": {"this_property": ["Our DFT code, r²SCAN single point with density of states (24 atoms, 243 k-points, 1,024-point k-mesh for the density of states, spin-polarised): 20 min on 16 vCPUs (AMD EPYC)."]}}